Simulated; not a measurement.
{"formula": "Pd6Ga2P", "space_group": "P-62m", "property": "relaxed structure and formation energy", "method": {"name": "r²SCAN", "program": "dft", "known_error": "On alloys and other crystals with few anions or none in our tests, it missed measured formation enthalpies by 0.05 eV per atom and volumes by 1.5% on average. Its competing phases and elements may have used one too. Put on one zero, their energies agreed within 0.13 meV per atom in nine of ten, but about one magnetic run in fifty ended in another state."}, "notes": ["A learned potential took the relaxation's first steps, and DFT finished it. No distortion of lower symmetry was looked for, except any that an order of spins or orbitals brings, so the crystal may be unstable against one.", "The hull is built from a list of measured and predicted phases of these elements, in the same method. Most of those were relaxed by a learned potential and then loosely by DFT, which in a few left the potential's cell as it was.", "In our tests the cohesive energies of 22 transition metals missed by 0.4 eV per atom on average, and a compound carries its elements' errors in proportion.", "The states at the Fermi level are averaged over about 0.1 eV.", "A label such as Pd1 counts that element's sites, in the structure's order.", "Our list of phases has no other structure of this formula, so none was compared."], "structure": {"cell": {"a": 6.694, "c": 3.374}, "sites": [["Pd", "3f", 0.2524, 0, 0], ["Pd", "3g", 0.6003, 0, 0.5], ["Ga", "2c", "1/3", "2/3", 0], ["P", "1b", 0, 0, 0.5]], "relaxed_in": "r²SCAN", "before_relaxation": {"source": "a calculated one from the Alexandria database", "space_group": "P-62m", "cell": {"a": 6.727, "c": 3.429}, "sites": [["Pd", "3f", 0.2528, 0, 0], ["Pd", "3g", 0.6024, 0, 0.5], ["Ga", "2c", "1/3", "2/3", 0], ["P", "1b", 0, 0, 0.5]]}}, "values": {"formation_energy_eV_per_atom": -0.621, "energy_above_hull_meV_per_atom": 0, "cohesive_energy_eV_per_atom": 4.36, "band_gap_eV": 0.0, "states_at_fermi_level_per_eV_per_atom": 0.33, "unenhanced_sommerfeld_coefficient_mJ_per_K2_per_mol_of_atoms": 0.79, "density_g_per_cm3": 10.26, "volume_Å3_per_atom": 14.55, "magnetic_order": "none", "dimensions_of_bonding": 3, "is_polar": false, "nearest_neighbours_Å": {"Pd–P": 2.39, "Pd–Ga": 2.55}, "neighbours": {"Pd1": "2 P at 2.39 Å, 2 Ga at 2.55 Å and 8 Pd (2 at 2.88, 4 at 2.89 and 2 at 2.93 Å)", "Pd2": "4 Ga at 2.65 Å, 1 P at 2.68 Å and 6 Pd (2 at 2.88 and 4 at 2.89 Å)", "Ga": "9 Pd (3 at 2.55 and 6 at 2.65 Å)", "P": "9 Pd (6 at 2.39 and 3 at 2.68 Å) [PPd₉ tricapped trigonal prism]"}, "shortest_distances_of_other_pairs_Å": {"Ga–Ga": 3.37}, "lowest_mixture_of_other_formulas": [{"formula": "Pd2Ga", "space_group": "Pnma", "share_of_atoms": 0.467, "formation_energy_eV_per_atom": -0.645, "structure_is_from": "the Materials Project"}, {"formula": "Pd5GaP", "space_group": "P4/mmm", "share_of_atoms": 0.467, "formation_energy_eV_per_atom": -0.585, "structure_is_from": "the Materials Project"}, {"formula": "PdP2", "space_group": "C2/c", "share_of_atoms": 0.067, "formation_energy_eV_per_atom": -0.497, "structure_is_from": "the Materials Project"}], "energy_above_that_mixture_meV_per_atom": -14}, "notes_on_the_results": {"notes": ["The formation energy is relative to fcc Pd (ferromagnetic in r²SCAN, unlike the real metal; the moments lower that metal by about 10 meV per Pd atom), α-Ga and black P (measured enthalpies usually start from red P or else from white P, which lies higher).", "The relaxed crystal is itself among the listed phases, one from Alexandria.", "No lower state came from starting with parallel spins."]}, "run_times": {"relaxation_and_ground_state": ["The learned potential PET-MAD, first guess at the structure, which DFT may not use (9 atoms): 10 s on 4 vCPUs (Intel Xeon).", "r²SCAN single point, 5 runs (9 atoms): from 13 s (297 k-points, light settings) to 35 s (960 k-points) on 4 vCPUs (AMD EPYC), summing to 1.9 min.", "r²SCAN relaxation (9 atoms, 396 k-points, 6 steps): 31 s on 4 vCPUs (AMD EPYC).", "r²SCAN relaxation (9 atoms, 960 k-points, 6 steps): 18 s on 16 vCPUs (AMD EPYC).", "r²SCAN single point with band energies (9 atoms, 432 k-points, bands at 158 k-points): 47 s on 4 vCPUs (AMD EPYC).", "Together these used 18 vCPU-minutes."]}}